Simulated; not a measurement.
{"formula": "SrV4O8", "space_group": "C2/m", "property": "phonon spectrum", "method": {"name": "harmonic phonons by finite displacements in r²SCAN+U", "program": "Our DFT code for the forces and phonopy 4.13 for the interpolation, with our own scripts for the force constants and sums", "known_error": "In our tests of r²SCAN, 11 of 136 crystals with a measured structure had an imaginary mode, and in 7 crystals whose lowest mode was at 20i to 73i cm⁻¹, VASP's lay within 9 cm⁻¹ of it."}, "notes": ["The force constants are from frozen waves at 6 distinct wavevectors, on a superlattice that is at least 11 Å across.", "The LO–TO splitting is from Born charges and ε∞ found by perturbation theory in our DFT code with PBEsol+U, on the crystal as relaxed in PBEsol+U, with a U of 2.4 eV on V, so the longitudinal modes and the highest frequency are less sure than the rest.", "The optical frequencies at Γ are without the shift of the longitudinal modes.", "The zone's boundary is listed only where a wave doubles the cell.", "The dispersion's lines are in the reciprocal axes of the conventional cell, and run from Γ up to the wave that doubles the primitive cell. A point with * is interpolated, which is least sure for the lowest branches, and can make a real mode imaginary. At ζ = 0 the longitudinal modes have their shift for that direction.", "A negative frequency is an imaginary one.", "Wavevectors q are in the reciprocal axes of the conventional cell.", "The remaining notes are on the crystal's structure and ground state.", "In our tests on oxides, the gap in r²SCAN with a U missed measured ones by 0.5 eV on average, and was about as often too wide as too narrow.", "r²SCAN+U can choose the wrong magnetic order, or give one to a crystal that really has none."], "caution": "Some of these results are doubtful; see the notes after them.", "structure": {"cell": {"a": 10.041, "b": 5.935, "c": 7.797, "beta": 130.36}, "sites": [["Sr", "2a", 0, 0, 0], ["V", "4h", 0, 0.2411, 0.5], ["V", "4i", 0.2768, 0, 0.5356], ["O", "4i", 0.0113, 0, 0.3363], ["O", "4i", 0.5048, 0, 0.6776], ["O", "8j", 0.2409, 0.2434, 0.326]], "relaxed_in": "r²SCAN+U (U = 1 eV on V)", "starting_structure": "a calculated one from the Alexandria database"}, "values": {"has_imaginary_modes": true, "most_imaginary_frequency_cm-1": -161, "most_imaginary_at": "q = (1, 0, 1/2)", "highest_frequency_cm-1": 701, "optical_frequencies_at_gamma_cm-1": [-65, 72, 108, 145, 149, 155, 200, 209, 228, 249, 262, 292, 339, 348, 359, 363, 370, 382, 383, 387, 397, 447, 460, 473, 478, 485, 492, 497, 537, 541, 547, 564, 565, 614, 657, 663], "highest_longitudinal_frequency_at_gamma_cm-1": 701, "frequencies_at_zone_boundary_cm-1": {"q = (1, 0, 1/2)": [-161, -80, 77, 82, 89, 147, 149, 168, 190, 207, 211, 217, 222, 262, 284, 286, 327, 381, 382, 390, 406, 406, 418, 422, 435, 460, 460, 484, 498, 516, 518, 522, 541, 544, 550, 587, 602, 642, 693], "q = (1, 0, 0)": [-160, -84, 56, 76, 145, 150, 158, 165, 169, 191, 209, 214, 231, 266, 286, 286, 327, 379, 382, 389, 401, 408, 418, 423, 430, 462, 462, 479, 503, 510, 521, 543, 543, 549, 558, 559, 612, 645, 680], "q = (0, 0, 1/2)": [-57, 38, 53, 76, 77, 112, 144, 146, 175, 194, 201, 242, 250, 263, 297, 339, 347, 359, 365, 369, 380, 384, 387, 397, 446, 462, 470, 480, 483, 497, 501, 530, 547, 559, 567, 592, 610, 658, 699], "q = (1/2, 1/2, 0)": [59, 72, 97, 108, 123, 138, 156, 170, 191, 220, 239, 249, 260, 285, 292, 320, 321, 363, 372, 376, 380, 407, 419, 424, 435, 438, 463, 483, 507, 515, 530, 532, 537, 544, 562, 586, 592, 670, 673], "q = (1/2, 1/2, 1/2)": [68, 75, 91, 121, 121, 140, 151, 165, 196, 213, 242, 248, 261, 288, 288, 320, 322, 364, 372, 374, 384, 409, 420, 426, 434, 440, 462, 496, 506, 516, 525, 536, 537, 551, 569, 569, 603, 654, 665]}, "dispersion_cm-1": {"(ζ, 0, 0)": {"ζ = 0": [-65, 0, 0, 0, 74, 108, 145, 149, 159, 200, 211, 228, 262, 292, 293, 339, 348, 359, 370, 382, 383, 387, 396, 397, 447, 473, 478, 479, 485, 497, 512, 537, 547, 558, 565, 586, 614, 657, 695], "ζ = 1/2*": [-131, 58, 77, 82, 99, 106, 135, 145, 166, 193, 231, 232, 251, 270, 286, 295, 331, 365, 385, 388, 392, 399, 413, 418, 437, 457, 466, 479, 486, 507, 527, 531, 545, 559, 562, 575, 609, 659, 687], "ζ = 1": [-160, -84, 56, 76, 145, 150, 158, 165, 169, 191, 209, 214, 231, 266, 286, 286, 327, 379, 382, 389, 401, 408, 418, 423, 430, 462, 462, 479, 503, 510, 521, 543, 543, 549, 558, 559, 612, 645, 680]}, "(0, ζ, 0)": {"ζ = 0": [0, 0, 0, 72, 107, 145, 149, 155, 185, 200, 209, 228, 249, 262, 316, 339, 348, 359, 363, 370, 382, 383, 397, 447, 452, 460, 473, 485, 492, 497, 537, 541, 547, 564, 564, 591, 614, 657, 663], "ζ = 1/2*": [50, 62, 87, 98, 131, 148, 158, 178, 187, 207, 226, 247, 260, 284, 291, 325, 329, 346, 370, 376, 399, 400, 406, 426, 437, 443, 477, 497, 518, 520, 526, 528, 529, 548, 557, 578, 616, 651, 666], "ζ = 1": [-160, -84, 56, 76, 145, 150, 158, 165, 169, 191, 209, 214, 231, 266, 286, 286, 327, 379, 382, 389, 401, 408, 418, 423, 430, 462, 462, 479, 503, 510, 521, 543, 543, 549, 558, 559, 612, 645, 680]}, "(0, 0, ζ)": {"ζ = 0": [-65, 0, 0, 0, 72, 108, 145, 149, 164, 200, 228, 236, 262, 265, 292, 339, 348, 359, 363, 370, 382, 383, 387, 397, 447, 461, 473, 478, 485, 494, 497, 537, 547, 556, 565, 587, 614, 657, 695], "ζ = 1/4*": [-61, 27, 33, 72, 76, 94, 144, 148, 167, 200, 215, 239, 257, 263, 295, 339, 347, 359, 364, 370, 381, 384, 387, 397, 447, 462, 471, 481, 482, 497, 497, 534, 547, 558, 566, 589, 612, 657, 697], "ζ = 1/2": [-57, 38, 53, 76, 77, 112, 144, 146, 175, 194, 201, 242, 250, 263, 297, 339, 347, 359, 365, 369, 380, 384, 387, 397, 446, 462, 470, 480, 483, 497, 501, 530, 547, 559, 567, 592, 610, 658, 699]}}, "density_of_states": {"bin_width_cm-1": 40, "percent_of_modes": [1, 6, 5, 7, 5, 7, 5, 4, 6, 9, 9, 6, 7, 11, 5, 2, 4, 1], "percent_imaginary": 1.3}, "mean_frequency_cm-1": null, "zero_point_energy_meV_per_atom": null, "vibrational_entropy_J_per_K_mol_atoms": null, "isochoric_heat_capacity_J_per_K_mol_atoms": null}, "ground_state": {"method": "r²SCAN+U", "program": "our DFT code", "energy_above_hull_meV_per_atom": 86, "magnetic_order": "ferromagnetic", "kind_of_order_is_decided_in_this_method": false}, "notes_on_the_results": {"notes": ["There are imaginary modes at 4 of the 6 wavevectors that were calculated. The lowest calculated mode is 161i cm⁻¹ at q = (1, 0, 1/2). It has 73% of its kinetic energy on V and 26% on O, and moves the atoms mostly along b. So the crystal would distort at 0 K, unless zero-point motion prevents it. Heat can make such a structure stable, which harmonic phonons can't show.", "The sums over the modes don't count as values, since they need every mode to be real. With every imaginary mode, which is 1.3% of all, taken as a real one of the same size, the sums over the zone give a mean frequency of 359 cm⁻¹, a zero-point energy of 66.7 meV per atom, and at 298 K an entropy of 19.0 and a heat capacity of 19.0 J/(K·mol of atoms). The lowest gap in the spectrum runs from 627 to 642 cm⁻¹.", "The forces are those of its calculated ferromagnetic order at 0 K.", "The remaining notes are on the crystal's structure and ground state.", "The magnetic order is undecided, since the lowest states are too close to rank with confidence."]}, "run_times": {"this_property": ["Our DFT code, r²SCAN+U single point, 106 runs (spin-polarised): from 24 s (13 atoms, 360 k-points) to 5.3 min (26 atoms, 180 k-points) on 16 vCPUs (AMD EPYC), summing to 4.3 h.", "Our DFT code, PBEsol+U single point, 5 runs (13 atoms, spin-polarised): from 4 s (36 k-points, light settings) to 18 s (245 k-points) on 4 vCPUs, summing to 42 s.", "Our DFT code, PBEsol+U single point (13 atoms, 256 k-points, spin-polarised): 7 s on 16 vCPUs (AMD EPYC).", "Our DFT code, PBEsol+U search for the lowest filling of the orbitals, 2 runs (13 atoms, 16 k-points, spin-polarised, light settings): 4 to 23 s each on 4 vCPUs (AMD EPYC).", "Our DFT code, PBEsol+U relaxation (13 atoms, 100 k-points, spin-polarised, 7 steps): 16 s on 16 vCPUs (Intel Xeon).", "Our DFT code, PBEsol+U single point with band energies, 2 runs (13 atoms, 245 k-points, spin-polarised): 24 s (bands at 22 k-points) and 81 s (bands at 216 k-points) on 4 vCPUs (Intel Xeon).", "Our DFT code, PBEsol+U DFPT permittivity and Born charges with their ground state (13 atoms, 245 k-points, 384-point k-mesh for the field's response in a reduced basis, 1,440-point k-mesh for the sum of the electric susceptibility, spin-polarised): 3.6 min on one H100 GPU.", "phonopy, phonon spectrum and thermal properties from given force constants (13 atoms): 7 s on 4 vCPUs (AMD EPYC).", "phonopy, phonon density of states from given force constants (13 atoms): 5 s on 4 vCPUs (AMD EPYC).", "phonopy, phonon dispersion from given force constants (13 atoms): 2 s on 4 vCPUs (AMD EPYC).", "Together these used 69 vCPU-hours and 3.6 min of an H100."]}}